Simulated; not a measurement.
{"formula": "Cs6NiSi2S8", "space_group": "P-1", "property": "electric field gradients and quadrupole couplings", "method": {"name": "r²SCAN+rVV10", "program": "our DFT code", "known_error": "In our tests on 74 crystals, 83 quadrupole couplings of various elements lay typically 10% from the measured ones, and within 25% four times in five, though small ones can be far off."}, "notes": ["The gradients are for atoms at rest. Vzz is the tensor's principal value of largest size. A coupling is the size of eQVzz/h, for the isotope's tabulated quadrupole moment Q (Stone, IAEA, INDC(NDS)-0833, 2021). A site's number counts its element's sites in the structure's order.", "The gradient at Ni is less sure than the known error says. In our repeats of gradients over 0.3 × 10²¹ V/m² that passed our other checks, our DFT code's and VASP's sizes differed by over a quarter at 17 of 48 sites of Ni and 12 of 44 of Ir, against 4% of all others.", "The remaining notes are on the crystal's structure and ground state.", "The gap in r²SCAN+rVV10 is typically 20 to 30% too narrow, by our tests."], "values": {"sites": {"Cs1": {"Vzz_1e21_V_per_m2": -6.73, "asymmetry": 0.67, "isotope": "133Cs", "quadrupole_coupling_size_MHz": 0.559, "highest_NQR_line_MHz": 0.114}, "Cs2": {"Vzz_1e21_V_per_m2": 8.78, "asymmetry": 0.2, "isotope": "133Cs", "quadrupole_coupling_size_MHz": 0.728, "highest_NQR_line_MHz": 0.155}, "Cs3": {"Vzz_1e21_V_per_m2": 7.36, "asymmetry": 0.17, "isotope": "133Cs", "quadrupole_coupling_size_MHz": 0.611, "highest_NQR_line_MHz": 0.13}, "Ni": {"Vzz_1e21_V_per_m2": -17.6, "asymmetry": 0.04, "isotope": "61Ni", "quadrupole_coupling_size_MHz": 68.7, "highest_NQR_line_MHz": 34.4}, "Si": {"Vzz_1e21_V_per_m2": 1.79, "asymmetry": 0.28}, "S1": {"Vzz_1e21_V_per_m2": -9.83, "asymmetry": 0.61, "Vzz_axis": "at 89° to its shortest bond (to Si)", "isotope": "33S", "quadrupole_coupling_size_MHz": 16.5, "highest_NQR_line_MHz": 8.75}, "S2": {"Vzz_1e21_V_per_m2": 9.9, "asymmetry": 0.11, "Vzz_axis": "towards a neighbouring Si", "isotope": "33S", "quadrupole_coupling_size_MHz": 16.6, "highest_NQR_line_MHz": 8.33}, "S3": {"Vzz_1e21_V_per_m2": -9.67, "asymmetry": 0.6, "Vzz_axis": "at 89° to its shortest bond (to Si)", "isotope": "33S", "quadrupole_coupling_size_MHz": 16.2, "highest_NQR_line_MHz": 8.58}, "S4": {"Vzz_1e21_V_per_m2": 10.2, "asymmetry": 0.18, "Vzz_axis": "towards a neighbouring Si", "isotope": "33S", "quadrupole_coupling_size_MHz": 17.2, "highest_NQR_line_MHz": 8.63}}}, "structure": {"cell": {"a": 7.482, "b": 8.169, "c": 9.521, "alpha": 88.12, "beta": 89.63, "gamma": 73.02}, "sites": [["Cs", "2i", 0.1892, 0.1805, 0.519], ["Cs", "2i", 0.2608, 0.2825, 0.0222], ["Cs", "2i", 0.339, 0.6364, 0.347], ["Ni", "1a", 0, 0, 0], ["Si", "2i", 0.2138, 0.7552, 0.7763], ["S", "2i", 0.0269, 0.0217, 0.23], ["S", "2i", 0.1554, 0.5367, 0.7001], ["S", "2i", 0.2327, 0.7545, 0.0011], ["S", "2i", 0.4467, 0.7993, 0.675]], "relaxed_in": "r²SCAN+rVV10", "starting_structure": "a guess, made by putting other elements into another crystal's structure, and relaxing or resizing it with learned potentials"}, "ground_state": {"method": "r²SCAN+rVV10", "program": "our DFT code", "energy_above_hull_meV_per_atom": 4, "magnetic_order": "none"}, "notes_on_the_results": {"notes": ["By Löwdin's projections, S1's p orbital along the axis of Vzz holds 1.74 electrons, and the two across it 1.46 each on average; S2's p orbital along the axis of Vzz holds 1.37 electrons, and the two across it 1.68 each on average; S4's p orbital along the axis of Vzz holds 1.36 electrons, and the two across it 1.68 each on average. These counts move charge from anions to cations, so they compare only between sites with like neighbours, and to about 0.03 electron. In our tests such counts followed large changes of a gradient, but not always those of about 10%."]}, "run_times": {"this_property": ["Our DFT code, r²SCAN+rVV10 single point with electric field gradients (17 atoms, 72 k-points): 16 s on 16 vCPUs (AMD EPYC).", "Our DFT code, r²SCAN+rVV10 single point (17 atoms, 72 k-points): 23 s on 16 vCPUs (AMD EPYC).", "Together these used 10 vCPU-minutes."]}}